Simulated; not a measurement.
{"material": "amorphous Ge₄₃Se₂₀Te₂₀S₁₇", "family": "infrared chalcogenide glasses", "design": {"base": "Ge", "second": "Te", "second_percent": 20, "third": "S", "third_percent": 17, "fourth": "Se", "fourth_percent": 20}, "nominal_atomic_percent": {"Ge": 43.0, "S": 17.0, "Se": 20.0, "Te": 20.0}, "method": "A learned potential (a NEP) cooled 6 melts of about 100 atoms (starting temperature 1200 K) at 0.7 K/ps, under 0.3 GPa, and another, PET-MAD, annealed them. r²SCAN+rVV10 then relaxed each glass's atoms and volume at 0 K. The melts were cooled under a load, which was chosen to bring six trial glasses near their measured densities. So fast a quench leaves more disorder than a real glass has, and the composition may really crystallise or unmix. VASP then calculated the cells in r²SCAN+rVV10 at one k-point, without spin. A cell counts as relaxed if no force is over 0.15 eV/Å. A learned potential proposes how the ions follow a strain or a field, and directions in which it slides are pinned. That can leave one cell's modulus a fifth too high. The moduli are Voigt's averages, an upper bound. Neighbours are counted within 0.4 Å of the sum of their covalent radii but not across four-membered rings, and their means are over the atoms. The mean bond length averages each kind of bond's median. The formation energy is from the elements' crystals and molecules, whose runs had their own cutoff and k-meshes, with no correction. The electrons' responses are plain r²SCAN's. The spectrum is of independent electrons on a finer mesh, with the empty bands raised by HSE06's shift. Tauc's line is fitted where α is 100,000 to 400,000 per cm. The index is at 1550 nm, from that spectrum alone. The index leaves out the defects' absorption, below the Tauc gap or under 0.25 eV in r²SCAN. A nearly gapless cell's index can be a fifth from the others'.", "check_against_measurements": {"summary": "Against measurements on chalcogenide films and glasses, this method's mean error, and its root-mean-square error in a change, were: density 3% low and 4% (32 cases, and 1 with no value); Young's modulus 14% low and 20% (32 cases); index 7% high and 11% (18 cases); dielectric constant κ 4% high and 24% (8 cases, and 2 with no value); Tauc gap 22% low and 29% (27 cases). Over amorphous materials of all sorts, they were 1% high and 2% for 50 bond lengths, and 1% high and 13% for 53 coordination numbers. Between like materials the Tauc gap did no better than predicting no change. There were too few cases to judge dielectric constant κ. No formation energy or thermal conductivity was compared.", "properties": {"density": {"bar": "met", "least_change_taken_as_resolved": "10%"}, "Young's modulus": {"bar": "missed, with an error in a change of 20%, against a bar of 13% and 44% for predicting no change", "least_change_taken_as_resolved": "22%"}, "refractive index": {"bar": "missed, with an error in a change of 11%, against a bar of 3.5% and 22% for predicting no change", "least_change_taken_as_resolved": "13%"}, "mean bond length": {"bar": "missed, with an error in a change of 2.7% among films, against a bar of 2% and 22% for predicting no change", "least_change_taken_as_resolved": "4%"}, "mean coordination number": {"bar": "missed, with an error in a change of 13% (15% among films), against a bar of 10% and 69% for predicting no change", "least_change_taken_as_resolved": "17%"}}, "failed": {"Tauc gap, between like materials": "an error in a change of 29%, against a bar of 9% and 24% for predicting no change"}}, "remarks": ["Tauc's line is fitted to the cells' mean r²SCAN spectrum of independent electrons, raised by that much, where α is 100,000 to 400,000 cm⁻¹."], "density_g_per_cm3": {"mean": 4.563, "standard_error": 0.029, "cells": 6}, "youngs_modulus_gpa": {"mean": 24.511, "standard_error": 1.035, "cells": 6}, "refractive_index": {"mean": 3.45, "standard_error": 0.084, "cells": 4}, "static_dielectric_constant": {"mean": 17.723, "standard_error": 1.477, "cells": 3}, "tauc_gap_ev": {"mean": 0.783, "standard_error": 0.065, "cells": 4}, "mean_coordination": {"mean": 2.83, "standard_error": 0.013, "cells": 6}, "mean_bond_length_angstrom": {"mean": 2.475, "standard_error": 0.005, "cells": 6}, "formation_energy_ev_per_atom": {"mean": -0.101, "standard_error": 0.002, "cells": 6}, "reuss_lower_bound_on_youngs_modulus_gpa": 22.273, "neighbours": {"Ge": {"Ge": {"number": 0.574, "median_distance_angstrom": 2.526}, "S": {"number": 0.888, "median_distance_angstrom": 2.288}, "Se": {"number": 1.035, "median_distance_angstrom": 2.418}, "Te": {"number": 1.058, "median_distance_angstrom": 2.669}}, "S": {"Ge": {"number": 2.245, "median_distance_angstrom": 2.288}}, "Se": {"Ge": {"number": 2.225, "median_distance_angstrom": 2.418}}, "Te": {"Ge": {"number": 2.275, "median_distance_angstrom": 2.669}, "Te": {"number": 0.1, "median_distance_angstrom": 2.786}}}, "spectrum": {"note": "Near and below the gap it includes the defect states that so fast a quench leaves.", "photon_energy_ev": [0.3, 0.8, 1.3, 1.8, 2.3, 2.8, 3.3, 3.8], "epsilon_2": [0.0, 0.469, 2.703, 5.383, 7.175, 8.555, 9.469, 10.515]}, "notes_on_the_results": {"remarks": ["Cell 1 gave no response to a field. Its ε∞ was very uneven or far too large, as a level in the gap can make it, and is left out.", "HSE06's highest filled and lowest empty levels at Γ, which may be a defect's, lie 1.12, 0.89, 1.04, 0.90 eV apart in the cells. It puts the six levels on each side of the gap 0.38 eV further apart, on average, than r²SCAN does.", "The cells' own indices are 3.387, 3.665, 3.268, 3.470, and those cells' mean density is 4.566 g/cm³.", "These cells' mean spectrum absorbs at the index's wavelength (α is about 5,000 cm⁻¹), so that figure is the real part."]}, "run_times": ["melt and quench on a learned NEP in LAMMPS, and an anneal on PET-MAD-S 1.6, 6 runs (100 atoms): 1,062 to 1,440 s each on 4 vCPUs (AMD EPYC).", "r²SCAN+rVV10 relaxation in VASP, 6 runs (100 atoms): 547 to 1,139 s each on 16 vCPUs (AMD EPYC, Intel Xeon).", "r²SCAN response to a field in VASP, 4 runs (100 atoms): 1,588 to 3,705 s each on 16 vCPUs (AMD EPYC, Intel Xeon).", "r²SCAN+rVV10 force constants in VASP, 4 runs (100 atoms): 409 to 715 s each on 16 vCPUs (AMD EPYC, Intel Xeon).", "r²SCAN+rVV10 elastic constants in VASP, 6 runs (100 atoms): 826 to 1,251 s each on 16 vCPUs (AMD EPYC, Intel Xeon).", "HSE06 levels in VASP, 4 runs (100 atoms): 188 to 462 s each on 16 vCPUs (AMD EPYC, Intel Xeon).", "r²SCAN optical spectrum in VASP, 4 runs (100 atoms): 416 to 670 s each on 16 vCPUs (AMD EPYC, Intel Xeon)."]}